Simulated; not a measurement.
{"formula": "C24H18Cu2I2N4O3", "space_group": "C2", "property": "point defect", "of": {"defect": "F on O's site", "site": ["O", "4c", 0.0636, 0.0256, 0.3835]}, "method": {"name": "r²SCAN+rVV10 supercell at one k-point, searched from several starting structures in PBEsol, corrected for its size, and set against HSE06's band edges", "program": "VASP 6.6.1, with our DFT code for the band edges and the permittivity, and pydefect 0.10.1 for the correction"}, "notes": ["Charges from +1 to −1 were calculated, in a supercell of 159 atoms whose images lie 8.8 Å apart. There, at one mean-value k-point, away from Γ, VASP relaxed eleven defect structures with PBEsol, and then, with r²SCAN+rVV10, the best at each charge that the defect held. A relaxation stops, often at its first step in the second functional, once it is predicted to gain under 4 meV more in the first or 8 meV in the second, and that gain is counted. One that runs out of steps may have up to 50 meV left. The size correction (after Kumagai and Oba) uses a static permittivity of 3.8 to 5.5 by axis. Of two sites it is on the one that is lowest at a charge of +1, by 1.64 eV in PBEsol. Its other charges were started only there, and on another site its levels may differ.", "Only the nearest neighbours are listed, so longer bonds may be left out.", "The remaining notes are on the crystal's structure and ground state.", "r²SCAN binds monovalent Cu in halides too weakly against divalent Cu and the metal, by 0.3 to 0.5 eV for each Cu atom in our tests against measurement. So it makes the real CuCl, CuBr and CuI unstable, and halides with less Cu too stable.", "r²SCAN+rVV10 puts Cu's and Ag's filled d levels too high, so such a compound's gap is typically 0.6 to 1.1 eV too narrow, and can close."], "caution": "Some of these results are doubtful; see the notes after them.", "values": {"stable_charges": null, "transition_levels": null, "formation_energy_with_fermi_level_at_valence_band_top_eV": null, "formation_energy_with_fermi_level_in_mid_gap_eV": null}, "structure": {"cell": {"a": 31.136, "b": 4.059, "c": 8.848, "beta": 98.56}, "sites": [["N", "4c", 0.1059, 0, 0.6187], ["N", "4c", 0.1987, 0.5631, 0.237], ["H", "4c", 0.0077, 0.6583, 0.2894], ["H", "4c", 0.0391, 0.4168, 0.5349], ["H", "4c", 0.0604, 0.1053, 0.0832], ["H", "4c", 0.0897, 0.5744, 0.2151], ["H", "4c", 0.1089, 0.8744, 0.9093], ["H", "4c", 0.1327, 0.8896, 0.6755], ["H", "4c", 0.1492, 0.3613, 0.0828], ["H", "4c", 0.1878, 1.0008, 0.5515], ["H", "4c", 0.2428, 0.7831, 0.4039], ["Cu", "4c", 0.2442, 0.4677, 0.1034], ["C", "4c", 0.0174, 0.4808, 0.7519], ["C", "4c", 0.0237, 0.394, 0.9051], ["C", "4c", 0.044, 0.3507, 0.6544], ["C", "4c", 0.0565, 0.176, 0.9636], ["C", "4c", 0.0774, 0.1353, 0.7117], ["C", "4c", 0.0835, 0.0491, 0.8665], ["C", "4c", 0.0976, 0.9514, 0.465], ["C", "4c", 0.1234, 0.621, 0.2609], ["C", "4c", 0.1338, 0.8024, 0.3951], ["C", "4c", 0.1564, 0.5032, 0.1873], ["C", "4c", 0.1776, 0.8554, 0.4497], ["C", "4c", 0.2086, 0.7339, 0.3674], ["O", "2a", 0, 0.5618, 0], ["O", "4c", 0.0636, 0.0256, 0.3835], ["I", "4c", 0.2013, 0.484, 0.8271]], "relaxed_in": "r²SCAN+rVV10", "starting_structure": "a measured one from the Crystallography Open Database"}, "ground_state": {"method": "r²SCAN+rVV10", "program": "our DFT code", "energy_above_hull_meV_per_atom": 227, "magnetic_order": "none"}, "notes_on_the_results": {"notes": ["The band edges are HSE06's, by our DFT code, 2.4 eV apart. Aligned by the mean electrostatic potential, HSE06's valence-band top lies 0.61 eV below r²SCAN+rVV10's, and its conduction-band bottom 0.32 eV above r²SCAN+rVV10's, whose gap is 1.44 eV with the supercell's settings. These values leave out spin–orbit coupling, which narrows the ground state's gap by 0.04 eV. Unless it is said below, a deep level stays put while those edges move, so its depth changes by that edge's shift.", "The defect's levels aren't settled, since at a charge of −1 a run didn't finish or didn't settle.", "The study goes on without counting those runs of the defect, so none of the numbers below is settled. The states that are counted give no level in the gap. But one of the defect's orbitals is on the border between those that move with their band edge and those that don't, which leaves its donor level (between 1.68 and 2.38 eV below the conduction-band bottom) and its deepest level (between 0.00 and 0.70 eV from the nearer band edge) unsettled.", "At a charge of 0, with one unpaired electron and 64% of the atoms' spin on three C and two N, it has 1 C at 1.35 Å, where O had 1 C at 1.23 Å, and lies 0.5 Å off the site.", "Formation energy, not settled: 1.95 eV with the Fermi level in mid-gap (1.95 eV at the valence-band top and 1.95 eV at the conduction-band bottom), with chemical potentials, counted from the elements at 0 K, of −3.89 eV for F and −2.55 eV for O, in equilibrium with elemental C, solid NH₃·H₂O, solid (NH₄)₂CO₃·H₂O from OQMD, solid H₂O from the Materials Project and solid NH₄F from the Materials Project. By these energies the crystal can't form from H₂, I₂, N₂ and O₂ at 1000 K and 1 bar (−0.71 eV for H, −1.06 eV for I, −1.03 eV for N and −1.10 eV for O), so, of the growths that its competing phases allow, the one that needs the least of those gases is taken, whether or not it is the best. These energies put the crystal 227 meV per atom above its competing phases of other formulas, so it is taken as level with them, which narrows the chemical potentials' range or fixes them.", "At a charge of −1 at least one starting structure didn't settle, or rearranged the whole cell, and is left out. At a charge of −1 the extra electrons spread widely from each of the search's usual starting structures that settled in PBEsol, whose conduction band lies too low. A DX centre isn't ruled out.", "The remaining notes are on the crystal's structure and ground state.", "Its volume ends 5% smaller than in the measured structure from which it began. The calculation leaves out thermal and zero-point expansion."], "on_the_method": {"known_error": "Twenty donors' levels were 0.15 eV from measured ones on average, but the seven deeper than 0.1 eV were 0.4 off and the worst 1.4; formation energies were 0.5 eV off for Schottky and Frenkel pairs, nearly all in halides, and a like calculation of neutral oxygen vacancies was 0.8 eV off."}}, "run_times": {"this_property": ["Our DFT code, r²SCAN single point, 2 runs (53 atoms): 20 s (36 k-points) and 31 s (80 k-points) on 16 vCPUs (AMD EPYC).", "Our DFT code, r²SCAN single point with band energies, 2 runs (53 atoms, 36 k-points): 21 s (bands at 10 k-points) and 31 s (bands at 50 k-points) on 16 vCPUs (AMD EPYC).", "Our DFT code, HSE06 single point with band energies (53 atoms, 49 k-points, bands at 1 k-point): 9.3 min on 32 vCPUs (Intel Xeon).", "Our DFT code, r²SCAN single point with band energies (53 atoms, 49 k-points, bands at 4 k-points): 17 s on 16 vCPUs (AMD EPYC).", "Our DFT code, r²SCAN DFPT Γ-point phonons, permittivity and Born charges with their ground state (53 atoms, 48 k-points, further k-points of its own for the field's response): 9.4 min on 16 vCPUs (AMD EPYC).", "pydefect, finite-size charge corrections, 7 runs: 2 to 4 s each on 4 vCPUs, summing to 21 s.", "Its runs, timed or not, include those on the perfect crystal, and any on an element, but not those behind its hull of competing phases."]}}